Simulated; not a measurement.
{"formula": "GdCmS3", "space_group": "Pnma", "property": "relaxed structure and formation energy", "method": {"name": "r²SCAN", "program": "dft", "known_error": "On compounds of Pa to Cm in our tests, with or without rVV10, it missed over 50 measured formation enthalpies by 0.07 to 0.08 eV per atom and 147 volumes by 2.2% on average."}, "notes": ["DFT took every step of the relaxation. No distortion of lower symmetry was looked for, except any that an order of spins or orbitals brings, so the crystal may be unstable against one.", "The values with spin–orbit coupling rest on a further run, with no atom moved and the spins started along c. All the others leave it out. With Pa to Cm we haven't tested the coupling's effect on the formation energy against measurement, and it can differ much between functionals and between programs.", "The hull is built from a list of measured and predicted phases of these elements, in the same method. Most of those were relaxed by a learned potential and then loosely by DFT, which in a few left the potential's cell as it was.", "In our tests the cohesive energies of Th to Cm missed by up to 1 eV per atom.", "The density takes Cm's mass number as 247.", "A label such as S1 counts that element's sites, in the structure's order.", "Nearly all the compounds of Cm from which the hull is built are copies of like elements' compounds, so a missing competing phase is likelier than usual.", "Curium has no stable isotope, so this crystal is radioactive.", "The gap in r²SCAN is typically 20 to 30% too narrow, by our tests.", "r²SCAN can choose the wrong magnetic order, or give one to a crystal that really has none."], "values": {"formation_energy_eV_per_atom": -2.314, "energy_above_hull_meV_per_atom": 0, "cohesive_energy_eV_per_atom": 5.65, "band_gap_eV": 1.11, "gap_is_direct": true, "least_direct_gap_eV": 1.11, "density_g_per_cm3": 7.36, "volume_Å3_per_atom": 22.58, "magnetic_order": "antiferromagnetic", "kind_of_order_is_decided_in_this_method": true, "net_moment_μB_per_formula_unit": 0.0, "formation_energy_with_spin_orbit_eV_per_atom": -2.3, "band_gap_with_spin_orbit_eV": 1.03, "dimensions_of_bonding": 3, "is_polar": false, "nearest_neighbours_Å": {"Gd–S": 2.76, "Cm–S": 2.78}, "neighbours": {"Gd": "7 S at 2.76 to 2.94 Å", "Cm": "8 S at 2.78 to 3.10 Å", "S1": "3 Gd (2 at 2.80 and 1 at 2.92 Å) and 2 Cm at 2.90 Å", "S2": "4 Cm (2 at 2.78 and 2 at 2.95 Å) and 1 Gd at 2.82 Å", "S3": "3 Gd (2 at 2.76 and 1 at 2.94 Å) and 2 Cm at 3.06 and 3.10 Å"}, "shortest_distances_of_other_pairs_Å": {"Gd–Cm": 3.9, "Cm–Cm": 3.96, "Gd–Gd": 3.97}, "lowest_mixture_of_other_formulas": [{"formula": "Cm2S3", "space_group": "Pnma", "share_of_atoms": 0.5, "formation_energy_eV_per_atom": -2.266, "structure_is_by_analogy": true}, {"formula": "Gd2S3", "space_group": "Pnma", "share_of_atoms": 0.5, "formation_energy_eV_per_atom": -2.356, "structure_is_from": "the Materials Project"}], "energy_above_that_mixture_meV_per_atom": -3}, "structure": {"cell": {"a": 7.397, "b": 3.973, "c": 15.368}, "sites": [["Gd", "4c", 0.2338, 0.25, 0.0431], ["Cm", "4c", 0.3573, 0.25, 0.7963], ["S", "4c", 0.1256, 0.25, 0.4339], ["S", "4c", 0.3503, 0.25, 0.2181], ["S", "4c", 0.4888, 0.25, 0.6073]], "relaxed_in": "r²SCAN", "before_relaxation": {"source": "a guess, made by putting other elements into another crystal's structure, with its cell estimated from like compounds, by learned potentials and a fit to DFT's volumes", "space_group": "Pnma", "cell": {"a": 7.38, "b": 3.955, "c": 15.336}, "sites": [["Gd", "4c", 0.233, 0.25, 0.0432], ["Cm", "4c", 0.3573, 0.25, 0.7964], ["S", "4c", 0.1254, 0.25, 0.4343], ["S", "4c", 0.3511, 0.25, 0.2177], ["S", "4c", 0.4898, 0.25, 0.6075]]}}, "notes_on_the_results": {"notes": ["Through its 7 S, Gd shares a face with 1 Cm, edges with 6 Gd and 4 Cm, and corners with 5 Cm. Through its 8 S, Cm shares faces with 1 Gd and 4 Cm, edges with 4 Gd, and corners with 5 Gd and 4 Cm.", "The formation energy is relative to ferromagnetic hcp Gd, antiferromagnetic distorted double hcp Cm and orthorhombic S₈.", "Another structure of this formula, one built by analogy with a form of NdLuS₃, in space group Cmcm, lies 27 meV per atom above the crystal.", "The relaxed crystal is itself among the listed phases, one built by analogy with a form of SmGdS₃.", "The band gap is direct, at Γ. The valence bands are as high at the zone-boundary point k = (0.5, 0, 0), to within 0.01 eV. Here k is in the reciprocal axes of the conventional cell."]}, "run_times": {"relaxation_and_ground_state": ["r²SCAN single point, 11 runs (20 atoms, spin-polarised): from 2.2 min to 4.0 min (both of those: 40 k-points, light settings) on 4 vCPUs (Intel Xeon), summing to 37 min.", "r²SCAN single point, 47 runs (spin-polarised): from 29 s (20 atoms, 48 k-points, light settings) to 3.7 min (20 atoms, 100 k-points) on 16 vCPUs (Intel Xeon), summing to 55 min.", "r²SCAN relaxation (20 atoms, 40 k-points, spin-polarised, 5 steps): 2.1 min on 16 vCPUs (Intel Xeon).", "r²SCAN single point with band energies, 3 runs (20 atoms, spin-polarised): from 45 s (16 k-points, bands at 11 k-points) to 4.0 min (100 k-points, bands at 45 k-points) on 16 vCPUs (Intel Xeon), summing to 6.7 min.", "r²SCAN+SOC single point with band energies (20 atoms, 16 k-points, bands at 11 k-points): 4.5 min on 16 vCPUs (Intel Xeon).", "Together these used 21 vCPU-hours."]}}